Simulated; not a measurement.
{"formula": "AlAsO4", "space_group": "Cmmm", "property": "band gap under pressure", "method": {"name": "r²SCAN, from cells of slightly less and more volume with the shape and atoms relaxed, at 0 K", "program": "dft", "known_error": "In our tests of r²SCAN on nine mostly stiff crystals without moments, the gap's dE/d ln V was on average 1.0 eV from the measured one and its dE/dP 7 meV per GPa, though a soft crystal's error per GPa can be many times that."}, "notes": ["The remaining notes are on the crystal's structure and ground state.", "The gap in r²SCAN is typically 20 to 30% too narrow, by our tests."], "caution": "The crystal's structure or ground state is in some doubt; see the notes after the results.", "values": {"gap_slope_with_pressure_meV_per_GPa": 36.3, "gap_slope_with_log_volume_eV": -8.2, "least_direct_gap_slope_with_log_volume_eV": -8.2, "hydrostatic_bulk_modulus_GPa": 226}, "measured": ["Measured on AlAsO4 (low-quartz type, P3121): bulk modulus 36 GPa (single crystal, single-crystal X-ray diffraction in diamond-anvil cell).", "Measured on AlAsO4 (trigonal, P3121): bulk modulus 36 GPa."], "structure": {"cell": {"a": 5.993, "b": 6.339, "c": 2.827}, "sites": [["Al", "2a", 0, 0, 0], ["As", "2c", 0.5, 0, 0.5], ["O", "4h", 0.2003, 0, 0.5], ["O", "4i", 0, 0.3099, 0]], "relaxed_in": "r²SCAN", "starting_structure": "a calculated one from the Alexandria database"}, "ground_state": {"method": "r²SCAN", "program": "dft", "energy_above_hull_meV_per_atom": 11, "band_gap_eV": 2.32, "magnetic_order": "none"}, "notes_on_the_results": {"notes": ["With 2% less and more volume (steps of 0.02 in ln V), and the shape and atoms relaxed, the pressure changes by +4.79 and −4.24 GPa, which is a bulk modulus of 226 GPa. Each 1% of volume changes a by 0.28%, b by 0.54% and c by 0.18%.", "The r²SCAN gap changes by +166 meV when squeezed and by −162 meV when stretched, so dE/d ln V is −8.20 eV and dE/dP is 36.3 meV per GPa.", "The gap stays direct, so the least direct gap has nearly the same slope.", "The remaining notes are on the crystal's structure and ground state.", "The crystal lies 11 meV per atom above another structure of this formula, a measured one (COD 9008401) in space group P3_221."]}, "run_times": {"this_property": ["r²SCAN relaxation in a fixed cell, 6 runs (6 atoms, 686 k-points): from 10 s (1 step) to 17 s (4 steps) on 4 vCPUs (AMD EPYC), summing to 82 s.", "r²SCAN single point with band energies, 3 runs (6 atoms, 168 k-points, bands at 94 k-points): 5 to 7 s each on 4 vCPUs (AMD EPYC), summing to 18 s.", "Together these used 6.7 vCPU-minutes."]}}